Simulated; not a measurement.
{"formula": "CaCu3Ga2Ta2O12", "space_group": "Pn-3", "property": "altermagnetism and spin splitting", "method": {"name": "r²SCAN+U (U = 3 eV on Cu)", "program": "dft", "known_error": "Its classing of a given order agreed with a second analysis for all 137 antiferromagnets in our tests, so it is as sure as the calculated order and structure."}, "notes": ["In the calculated order, spins are opposed in all of the Cu–Cu pairs at 3.73 Å and in none at 5.28 Å. The real crystal's pattern can be another.", "The values leave out spin–orbit coupling.", "The remaining notes are on the crystal's structure and ground state.", "In our tests on ten oxides and oxychlorides of divalent Cu, the gap in r²SCAN with a U missed measured ones by 0.4 eV on average, and was from 1.0 too narrow to 0.4 too wide.", "r²SCAN+U can choose the wrong magnetic order, or give one to a crystal that really has none."], "values": {"is_altermagnet": false, "largest_spin_moment_within_a_sphere_μB": 0.7}, "structure": {"origin_choice": 2, "cell": {"a": 7.462}, "sites": [["Ca", "2a", 0.25, 0.25, 0.25], ["Cu", "6d", 0.25, 0.75, 0.75], ["Ga", "4b", 0, 0, 0], ["Ta", "4c", 0.5, 0.5, 0.5], ["O", "24h", 0.0537, 0.5724, 0.7497]], "relaxed_in": "r²SCAN+U (U = 3 eV on Cu)", "starting_structure": "a calculated one from the Open Quantum Materials Database"}, "ground_state": {"method": "r²SCAN+U", "program": "dft", "energy_above_hull_meV_per_atom": 35, "magnetic_order": "antiferromagnetic"}, "notes_on_the_results": {"notes": ["It isn't an altermagnet, since an inversion takes one spin's atoms to the other's, which makes the two spins' bands the same at every k-point. None of the orders that were searched is one."]}}